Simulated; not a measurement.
{"formula": "Zn2P2O7", "space_group": "C2/m", "property": "point defect", "of": {"defect": "interstitial O"}, "method": {"name": "DD-RSH-CAM supercell at one k-point, with the atoms held where r²SCAN left them after a search in PBEsol, and corrected for its size", "program": "VASP 6.6.1, with our DFT code for the band gap and the permittivities, and pydefect 0.10.1 for the correction", "known_error": "This sort of defect wasn't checked systematically, but donors' levels deeper than 0.1 eV were 0.4 eV from measured ones on average, and anion vacancies' 0.2 eV."}, "notes": ["Charges from 0 to −2 were calculated, in a supercell of 88 atoms whose images lie 9.7 Å apart. There, at one k-point, VASP relaxed nine defect structures with PBEsol, and then, with r²SCAN, the best at each charge that the defect held. A relaxation stops, often at its first step in the second functional, once it is predicted to gain under 4 meV more in the first or 8 meV in the second, and that gain is counted. One that runs out of steps may have up to 50 meV left. The size correction (after Kumagai and Oba) uses a static permittivity of 8 to 27 by axis.", "Only a few of its possible places were calculated, so a lower one may have been missed. Only the nearest neighbours are listed, so longer bonds may be left out.", "In our tests on nine oxides of Zn, Cd or main-group metals, DD-RSH-CAM's gap was always wider than the measured one, by 0.7 eV on average. So this gap may be too wide, and levels may lie nearer one edge or both than is given.", "The remaining notes are on the crystal's structure and ground state.", "A real form can lie above another if it is made at high pressure or temperature. DFT can also misrank two forms, as r²SCAN puts rutile above anatase, and hcp Co above bcc.", "The gap in r²SCAN is typically 20 to 30% too narrow, by our tests."], "caution": "Some of these results are doubtful; see the notes after them.", "values": {"host_band_gap_eV": 8.25, "stable_charges": [0, -2], "further_charges_may_be_stable": true, "transition_levels": [{"charges": "0/-2", "above_valence_band_eV": 3.86, "below_conduction_band_eV": 4.39}]}, "structure": {"cell": {"a": 6.563, "b": 8.263, "c": 4.513, "beta": 104.86}, "sites": [["Zn", "4g", 0, 0.3094, 0], ["P", "4i", 0.2157, 0, 0.4071], ["O", "2c", 0, 0, 0.5], ["O", "4i", 0.382, 0, 0.7136], ["O", "8j", 0.2224, 0.153, 0.222]], "relaxed_in": "r²SCAN", "starting_structure": "a calculated one from the Materials Project"}, "ground_state": {"method": "r²SCAN", "program": "our DFT code", "energy_above_hull_meV_per_atom": 10, "magnetic_order": "none"}, "notes_on_the_results": {"notes": ["VASP then ran DD-RSH-CAM on three of the defect's structures and on the perfect cell, with the atoms held. Those are the states that were stable in r²SCAN or might become so, and the hybrid hasn't tested any other charge. The valence-band top is the perfect cell's highest level, moved by r²SCAN's step from its k-point to the true top, and the gap of 8.2 eV is DD-RSH-CAM's by our DFT code. DD-RSH-CAM's share of exact exchange falls from 100% at short range to 33% at long range, which is the inverse of the crystal's electronic permittivity, and is half way between at 0.3 Å.", "As the Fermi level rises through the gap, the defect's charge goes from 0 to −2. (0/−2) lies 3.86 eV above the valence-band top and 4.39 eV below the conduction-band bottom. It takes more than one electron at once (negative U), and there the charge −1 lies 0.29 eV higher. No positive state was found to be stable in the gap.", "Counting from the valence-band top, the study from r²SCAN's energies, in HSE06's gap of 5.9 eV, has (0/−1) at 2.28 eV; (−1/−2) at 2.30 eV. That puts (0/−1) 3.66 eV and (−1/−2) 3.64 eV below HSE06's conduction-band bottom.", "At a charge of −2, it has 1 P at 1.53 Å and 1 Zn at 1.99 Å, and one O atom has moved 1.2 Å away from it. At a charge of 0, it has 1 O at 1.48 Å and 1 P at 1.61 Å, and one O atom has moved 0.7 Å away from it.", "At a charge of 0, DD-RSH-CAM leaves a force of 2.2 eV/Å, net of any in the perfect cell, on an atom, so that state might gain up to some tenths of an eV by relaxing.", "No run was made at a positive charge, since the search stops where PBEsol shows no level of the defect's own for more holes, so such a state isn't ruled out. Not every starting structure settled in the search for a distortion that traps a hole at a charge of −2, so a lower state at a charge of −1 may have been missed.", "The remaining notes are on the crystal's structure and ground state.", "The crystal lies 10 meV per atom above another structure of this formula, one from the Materials Project in space group Pbcm."]}, "run_times": {"this_property": ["Our DFT code, r²SCAN DFPT permittivity and Born charges with their ground state (11 atoms, 80 k-points): 1.9 min on 4 vCPUs (Intel Xeon 6975P-C).", "Our DFT code, RPA@r²SCAN dielectric matrix at one q-point with its ground state (11 atoms, 5 k-points, 1,062 empty bands, 150 eV screening cutoff): 12 s on 16 vCPUs (AMD EPYC).", "Our DFT code, DD-RSH-CAM single point (11 atoms, 48 k-points): 15 s on 16 vCPUs (AMD EPYC).", "Our DFT code, DD-RSH-CAM's screened stand-in single point with band energies (11 atoms, 48 k-points, bands at 1 k-point): 22 s on 16 vCPUs (AMD EPYC).", "Our DFT code, r²SCAN single point (11 atoms, 80 k-points): 6 s on 4 vCPUs (Intel Xeon).", "Our DFT code, HSE06 single point with band energies (11 atoms, 48 k-points, bands at 1 k-point): 12 s on 16 vCPUs (Intel Xeon).", "Our DFT code, r²SCAN single point with band energies (11 atoms, 192 k-points, bands at 4 k-points): 8 s on 4 vCPUs (Intel Xeon).", "Our DFT code, r²SCAN DFPT Γ-point phonons, permittivity and Born charges with their ground state (11 atoms, 80 k-points): 1.7 min on 16 vCPUs (Intel Xeon).", "pydefect, finite-size charge corrections, 17 runs: 2 to 6 s each on 4 vCPUs (Intel Xeon), summing to 52 s.", "Its runs, timed or not, include those on the perfect crystal, and the semilocal search for the defect's structures."]}}